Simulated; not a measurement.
{"formula": "Li2WO3(TeO3)", "space_group": "P2_1/c", "property": "relaxed structure and ground state", "method": {"name": "rev-vdW-DF2", "program": "VASP 6.6.1", "in_general": "The crystal is relaxed with density functional theory in VASP, a plane-wave PAW code, using rev-vdW-DF2, a nonlocal van der Waals functional, with spin. DFT starts from a learned potential's guess (PET-MAD or PET-OMat) where that lies near the starting structure, and from the starting structure too where the guess goes far. A few collinear magnetic orders are tried wherever a moment survives, and the relaxation keeps the starting symmetry unless such an order lowers it. All this is at 0 K, for perfectly ordered crystals, without zero-point energy, spin–orbit coupling or a Hubbard U. VASP gives the energies, forces and stresses, and our own optimiser moves the atoms and the cell, with the stress corrected for the finite cutoff."}, "structure": {"cell": {"a": 5.382, "b": 13.005, "c": 8.519, "beta": 125.21}, "sites": [["Li", "4e", 0.0444, 0.0683, 0.2387], ["Li", "4e", 0.266, 0.1484, 0.0236], ["W", "4e", 0.4762, 0.0934, 0.7574], ["Te", "4e", 0.1835, 0.703, 0.9329], ["O", "4e", 0.1438, 0.0561, 0.7505], ["O", "4e", 0.1857, 0.6931, 0.7026], ["O", "4e", 0.2274, 0.2484, 0.695], ["O", "4e", 0.3076, 0.0222, 0.1603], ["O", "4e", 0.3263, 0.0961, 0.5084], ["O", "4e", 0.3306, 0.6549, 0.4652]], "relaxed_in": "rev-vdW-DF2", "starting_structure": "a measured one from the Crystallography Open Database", "before_relaxation": {"space_group": "P2_1/c", "cell": {"a": 5.395, "b": 12.944, "c": 8.527, "beta": 124.87}, "sites": [["Li", "4e", 0.043, 0.068, 0.2361], ["Li", "4e", 0.265, 0.146, 0.0212], ["W", "4e", 0.4721, 0.0929, 0.7549], ["Te", "4e", 0.1828, 0.7042, 0.9321], ["O", "4e", 0.1566, 0.0557, 0.7604], ["O", "4e", 0.1961, 0.6929, 0.7114], ["O", "4e", 0.2197, 0.2482, 0.6932], ["O", "4e", 0.3086, 0.0201, 0.1636], ["O", "4e", 0.3123, 0.0929, 0.5081], ["O", "4e", 0.331, 0.6574, 0.4691]]}}, "values": {"volume_Å3_per_atom": 12.18, "density_g_per_cm3": 5.74, "formation_energy_eV_per_atom": -2.004, "band_gap_eV": 3.42, "least_direct_gap_eV": 3.46, "magnetic_order": "none"}, "measured": ["Measured at 293 K: a = 5.395 Å, b = 12.944 Å, c = 8.527 Å and β = 124.87° (Nguyen and Halasyamani, Inorganic Chemistry, 2012; COD 4330276). The relaxed volume is 0.3% smaller. In the measured cell, the relaxed fractional coordinates put every atom within 0.09 Å of its measured place."], "notes_on_the_results": {"notes": ["Relaxed Li₂WO₃(TeO₃): space group P2_1/c, 40 atoms in the primitive cell, 12.18 Å³ per atom, 5.74 g/cm³", "Neighbours: Li1 has 5 O (4 at 1.92 to 2.08 and 1 at 2.69 Å) [1 more O at 3.02 Å]. Li2 has 5 O at 1.95 to 2.35 Å. W has 6 O (3 at 1.78 to 1.82 and 3 at 2.10 to 2.31 Å) [WO₆ octahedron, uneven bonds, angles 76 to 103°]. Te has 4 O (1 at 1.91, 2 at 1.97 and 1 at 2.45 Å) [TeO₃ trigonal pyramid]. O1 has 1 W at 1.82 Å, 2 Li at 1.94 and 2.35 Å and 1 Te at 2.45 Å. O2 has 1 Te at 1.97 Å, 1 W at 2.10 Å and 1 Li at 2.14 Å. O3 has 1 Te at 1.91 Å, 2 Li at 2.08 and 2.69 Å and 1 W at 2.31 Å. O4 has 1 W at 1.78 Å and 2 Li at 1.95 and 1.98 Å. O5 has 1 W at 1.78 Å and 1 Li at 1.92 Å. O6 has 1 Te at 1.97 Å, 2 Li at 2.08 and 2.12 Å and 1 W at 2.11 Å. The shortest Li–Li distance is 2.90 Å and Li–W 3.15 Å.", "Formation energy: −2.004 eV per atom, from bcc Li (space group Im-3m), bcc W (space group Im-3m), trigonal Te (space group P3_121) and O₂ molecules.", "Magnetism: no moments survive from a start with parallel spins.", "Band gap (rev-vdW-DF2): 3.42 eV, indirect, from Γ to a point near k = (0.01, 0, −0.4). The least direct gap is 3.46 eV, at Γ. Here k is in the reciprocal axes of the conventional cell."]}, "run_times": {"this_calculation": ["The learned potential PET-MAD, first guess at the structure, which DFT may not use (40 atoms): 13 s on 4 vCPUs (Intel Xeon).", "VASP, rev-vdW-DF2 single point, 2 runs (40 atoms): 2.8 min (12 k-points, spin-polarised, light settings) and 6.3 min (48 k-points) on 32 vCPUs.", "The learned potential PET-OMat, finite-difference Hessian to precondition DFT's relaxation (40 atoms): 15 s on 4 vCPUs (Intel Xeon).", "VASP, rev-vdW-DF2 relaxation (40 atoms, 12 k-points, 4 steps): 9.2 min on 32 vCPUs (AMD EPYC).", "VASP, rev-vdW-DF2 single point with band energies (40 atoms, 20 k-points, bands at 103 k-points): 15 min on 32 vCPUs (AMD EPYC).", "Together these used 18 vCPU-hours."]}}